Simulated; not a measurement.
{"property": "XPS core-level shifts at a defect", "host": "wurtzite BeO", "formula": "BeO", "space_group": "P6_3mc", "defect": "Li on a site of Be next to an interstitial H", "symbol": "Li_Be–H_i(0)", "charge": 0, "series": ["Core-level shifts of Li in wurtzite BeO", "Core-level shifts of the host's atoms around a guest on a site of Be next to an interstitial H in wurtzite BeO"], "method": "Every value is calculated by DFT, and not measured, in the plane-wave PAW program VASP 6.6.1. The cell has 224 sites, on a lattice from r²SCAN in our DFT code, with one mean-value k-point, a cutoff of 410 eV and the PAW files Be_GW, H, Li_GW and O. The start is the lowest state of this charge in an earlier search of many sites, shapes and spins, in r²SCAN and HSE06. Its relaxation is in the meta-GGA r²SCAN, as a closed shell. That state's bonds, charges and core levels are used to choose at most three atoms, within 5.5 Å of the defect. On that structure, r²SCAN, the screened hybrid HSE06 and the GGA PBEsol give each one's binding energy as the difference of two total energies (ΔSCF), without and with a whole core hole. Its electron leaves the cell, the valence electrons relax, and the atoms and the other core electrons are held. The hole has no spin, and there is no spin–orbit coupling. Such an energy holds a constant of the PAW file, so only its shift is given, from a reference in the same supercell. Our own code aligns each cell with the perfect one by its far atoms' core levels, and takes out the potential of a charged defect's images, as Kumagai and Oba's point charges (Phys. Rev. B 89, 195205) in the crystal's calculated static permittivity. Bader charges are from critic2, with the smooth valence density summed in the whole density's basins, so they can differ from all-electron ones. The warm-ups start from neutral atoms' density, which in a charged cell draws a harmless warning from VASP's mixer (BRMIX).", "definitions": "A positive shift is to a higher binding energy. It's that between two peaks of one sample, with one Fermi level, in the limit of few defects. A defect that moves the Fermi level also moves all the peaks together, which isn't counted. A charged defect's own potential is counted, with no screening by free carriers or by a nearby defect of the other sign. The initial-state part is from the Kohn–Sham core level in the ground state, and the screening part is the rest, which is negative where the electrons screen the hole better than at the reference. The final state is the one that an SCF with a closed shell reached, and there are no satellites, widths or intensities. Few atoms lie beside a dilute defect, so a shift doesn't show that its peak could be seen. A small v is a vacancy.", "lab_check": "This method missed its lab check, whose mark was a mean miss of 25%. On 36 shifts of a host's atom with one or two known bonds changed, r²SCAN's mean miss was 0.63 eV, or 56% of the measured shifts' mean size (59% in HSE06 and 52% in PBEsol). Of the 34 that were measured at 0.3 eV or more, it gave 33 the right sign and 1 almost no shift, but it gave the smaller shift of Si–H in silicon the wrong sign. All are lines of O, C, Si, Ge or As, so no metal's line was checked, and none was measured at a lone defect in a bulk crystal. They are of the same bond at a surface, at an interface or in a film, where its strain, screening and charge differ. Our shift was too large in 13 of the 14 where our defect was charged (mostly O–H), and too small in 15 of the 22 where it was neutral. On 6 shifts between two forms of a guest, mostly in heavily doped or implanted samples, r²SCAN's mean miss was 2.55 eV (89%), with every sign right. Most of that miss is from two shifts in SiO₂ between forms of opposite charge, which it made about 2.5 times too large.", "known_error": "In our tests in r²SCAN, a cell about twice as large moved 35 shifts at 16 charged defects by a mean 0.02 eV (1.5% of their mean size) and at most 0.08, and 12 shifts at 6 neutral ones by a mean 0.04 eV (6%) and at most 0.15, at a deep defect in silicon. A cutoff of 600 eV with harder PAW files for the light elements moved 20 shifts by a mean 0.01 eV (0.7%). Like atoms' core levels in the perfect cells differ by up to 0.04 eV, and mostly by under 0.01, so a shift of under 0.1 eV means little. Searching 61 defects again, with three times the random moves, found a lower state at 7 of their 183 stable charges (4%).", "notes": ["H has no core level.", "For Be 1s, r²SCAN's initial-state shifts are rough, and so are its screening parts. The whole shifts aren't affected."], "lines": [{"line": "Li 1s", "atom": "Li2", "which": "the defect's own Li", "neighbours_in_r²SCAN": "1 H at 1.68 Å, 4 O at 1.73 to 1.87 Å and 3 Be at 2.16 to 2.19 Å", "Bader_charge_in_r²SCAN_e": 0.79, "against": "the line of Li_Be(-1) in the same crystal", "shift_eV": {"r²SCAN": 1.29, "HSE06": 1.26, "PBEsol": 1.25}, "agreement_between_methods": "The three methods agree on the sign. They span 0.04 eV, or 3% of their mean size.", "parts_in_r²SCAN_eV": {"initial_state": 1.51, "screening": -0.22}, "alignment_and_images_included_in_r²SCAN_eV": 0.51, "reference_sites_in_r²SCAN": [{"neighbours": "4 O at 1.81 to 1.83 Å", "Bader_charge_e": 0.82}]}, {"line": "O 1s", "atom": "O3", "which": "an O that is bonded to H, and is on or near a site of its own, 1.0 Å from the nearest part of the defect", "neighbours_in_r²SCAN": "1 H at 0.97 Å and 3 Be at 1.69 Å", "Bader_charge_in_r²SCAN_e": -1.54, "against": "the line of O in the perfect crystal", "shift_eV": {"r²SCAN": 1.98, "HSE06": 1.99, "PBEsol": 1.81}, "agreement_between_methods": "The three methods agree on the sign. They span 0.18 eV, or 9% of their mean size.", "parts_in_r²SCAN_eV": {"initial_state": 1.72, "screening": 0.26}, "alignment_and_images_included_in_r²SCAN_eV": -0.02, "reference_sites_in_r²SCAN": [{"neighbours": "4 Be at 1.64 to 1.65 Å", "Bader_charge_e": -1.72}]}, {"line": "Be 1s", "atom": "Be9", "which": "the Be whose bonds the defect changes most, or one of several such, which is on or near a site of its own, 2.2 Å from the nearest part of the defect", "neighbours_in_r²SCAN": "4 O at 1.62 to 1.72 Å and 1 Li at 2.16 Å", "Bader_charge_in_r²SCAN_e": 1.72, "against": "the line of Be in the perfect crystal", "shift_eV": {"r²SCAN": -0.11, "HSE06": -0.11, "PBEsol": -0.11}, "agreement_between_methods": "The three methods agree on the sign. They span 0.00 eV, or 0% of their mean size.", "alignment_and_images_included_in_r²SCAN_eV": -0.02, "reference_sites_in_r²SCAN": [{"neighbours": "4 O at 1.64 to 1.65 Å", "Bader_charge_e": 1.72}]}], "structure_in_r²SCAN": {"shape": "One H lies between the sites, with 1 O at 0.97 Å. One Li lies 0.80 Å from a 4-fold site of Be, with 1 H at 1.68 Å, 4 O at 1.73 to 1.87 Å and 3 Be at 2.16 to 2.19 Å. Those two atoms are 1.68 Å apart.", "largest_force_eV_per_Å": 0.03, "triplet_above_the_closed_shell_at_this_structure_and_k_point_eV": 8.82, "nearest_and_most_shifted_atoms": {"columns": "atom, x, y and z (Å from the defect's middle), Bader charge (e), and initial-state shift (eV; Be 1s, Li 1s and O 1s) from its own site in the perfect crystal, or for one of the defect's own atoms from its reference", "rows": ["H1 -0.123 0.072 0.825 +0.63 –", "Li2 0.124 -0.072 -0.825 +0.79 +1.51", "O3 0.055 -0.032 1.769 -1.54 +1.72", "O4 1.591 0.828 -0.622 -1.68 -0.81", "O5 0.078 -1.792 -0.622 -1.68 -0.81", "O6 -1.384 0.798 -0.588 -1.68 -0.57", "O7 0.086 -0.049 -2.695 -1.72 +0.23", "Be8 -1.350 0.779 2.238 +1.72 +0.26", "Be9 1.516 0.783 -2.236 +1.72 -0.08", "Be10 0.080 -1.705 -2.236 +1.72 -0.08", "Be11 -1.332 0.768 -2.223 +1.72 +0.01", "Be12 1.482 0.769 2.187 +1.72 +0.28", "Be13 0.076 -1.669 2.186 +1.72 +0.27", "O14 -1.271 2.284 1.636 -1.72 +0.10", "O15 -2.614 -0.042 1.635 -1.72 +0.09", "Be16 -1.283 2.288 -0.036 +1.72 -0.18", "Be17 1.418 -2.403 -0.044 +1.72 -0.27", "Be18 -1.260 -2.407 -0.046 +1.72 -0.27"]}, "references": {"Li_Be(-1)": "One Li lies on a 4-fold site of Be, with 4 O at 1.81 to 1.83 Å."}, "primitive_cell_Å": ["2.6907 0.0000 0.0000", "-1.3454 2.3303 0.0000", "0.0000 0.0000 4.3706"], "supercell_matrix": [[-3, -5, 1], [-5, -3, -1], [4, 1, -2]], "nearest_image_Å": 12.5}, "run_times": ["r²SCAN relaxation in VASP, with core levels and a triplet's single point, 2 runs (224 to 225 atoms): 760 to 2,205 s each on 16 vCPUs (AMD EPYC).", "r²SCAN relaxation of the perfect cell in VASP, with core levels (224 atoms): 248 s on 16 vCPUs (AMD EPYC).", "r²SCAN single point in VASP, and its Bader charges in critic2, 3 runs (224 to 225 atoms): 228 to 473 s each on 16 vCPUs (AMD EPYC).", "r²SCAN single points without a core hole and with each, in VASP, from a semilocal warm-up, 4 runs (224 to 225 atoms): 400 to 1,449 s each on 16 vCPUs (AMD EPYC).", "HSE06 single point without a core hole, in VASP, from a semilocal warm-up, 3 runs (224 to 225 atoms): 876 to 1,024 s each on 16 vCPUs (AMD EPYC, Intel Xeon).", "HSE06 single point with a core hole, in VASP, from a semilocal warm-up, 6 runs (224 to 225 atoms): 675 to 1,039 s each on 16 vCPUs (AMD EPYC, Intel Xeon).", "PBEsol single points without a core hole and with each, in VASP, from a semilocal warm-up, 4 runs (224 to 225 atoms): 211 to 533 s each on 16 vCPUs (AMD EPYC, Intel Xeon).", "PBEsol single point without a core hole, in VASP, from a semilocal warm-up (224 atoms): 63 s on 16 vCPUs (AMD EPYC)."]}